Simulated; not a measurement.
{"formula": "EuHfF7", "space_group": "P2_1", "property": "electric field gradients and quadrupole couplings", "method": {"name": "r²SCAN", "program": "dft", "known_error": "In our tests on 74 crystals, none a known magnet or with a U, 83 quadrupole couplings lay typically 10% from the measured ones, but small ones can be far off, and in four salts with nearly degenerate d orbitals Fe's Mössbauer splittings were mostly 1.6 to 3 times too large."}, "notes": ["The gradients are for atoms at rest. Vzz is the tensor's principal value of largest size. A coupling is the size of eQVzz/h, for the isotope's tabulated quadrupole moment Q (Stone, IAEA, INDC(NDS)-0833, 2021). A site's number counts its element's sites in the structure's order.", "Spin–orbit coupling is left out, which can move the gradients at and beside Eu and Hf. In our tests it moved some heavy elements' by next to nothing, and Bi's in Bi₂Se₃ by over half.", "The gradients are those of the magnetic state, whose order, uneven filling of the orbitals or slight distortion can give a site a gradient or an asymmetry that the structure's symmetry forbids. Where it makes a site's atoms differ, the largest is given. An NQR line leaves out the hyperfine field of that order, which would split it.", "The remaining notes are on the crystal's structure and ground state.", "r²SCAN puts Eu's filled 4f levels too high, which narrows the gap of a compound of divalent Eu or closes it, and its volume can be 5% too small. It also binds trivalent Eu too weakly, by about 0.6 eV for each Eu atom beyond its usual error, in our test against measurement.", "Beside the open 4f shell of trivalent Ce, Eu or Yb, the gap in r²SCAN usually opens at the 4f levels, and was 4 to 8 times too narrow in our tests on five oxides.", "With spin–orbit coupling a gap in r²SCAN is usually too narrow, so it needn't be nearer the real one than the gap without.", "r²SCAN can choose the wrong magnetic order, or give one to a crystal that really has none."], "caution": "The crystal's structure or ground state is in some doubt; see the notes after the results.", "values": {"sites": {"Eu": {"Vzz_1e21_V_per_m2": null}, "Hf": {"Vzz_1e21_V_per_m2": 4.51, "asymmetry": 0.73, "Vzz_axis": "towards a neighbouring F", "isotope": "177Hf", "quadrupole_coupling_size_MHz": 367, "highest_NQR_line_MHz": 74.2}, "F1": {"Vzz_1e21_V_per_m2": 5.65, "asymmetry": 0.53}, "F2": {"Vzz_1e21_V_per_m2": 5.44, "asymmetry": 0.33}, "F3": {"Vzz_1e21_V_per_m2": 5.9, "asymmetry": 0.19}, "F4": {"Vzz_1e21_V_per_m2": 5.87, "asymmetry": 0.08}, "F5": {"Vzz_1e21_V_per_m2": 5.0, "asymmetry": 0.12}, "F6": {"Vzz_1e21_V_per_m2": 5.76, "asymmetry": 0.08}, "F7": {"Vzz_1e21_V_per_m2": 5.89, "asymmetry": 0.16}}}, "structure": {"cell": {"a": 6.154, "b": 5.775, "c": 8.298, "beta": 102.7}, "sites": [["Eu", "2a", 0.154, 0, 0.1878], ["Hf", "2a", 0.3142, 0.9901, 0.7254], ["F", "2a", 0.0494, 0.3125, 0.0269], ["F", "2a", 0.0703, 0.2234, 0.7132], ["F", "2a", 0.1025, 0.7216, 0.7068], ["F", "2a", 0.2649, 0.0002, 0.4795], ["F", "2a", 0.3596, 0.9855, 0.9713], ["F", "2a", 0.4483, 0.2512, 0.2661], ["F", "2a", 0.4409, 0.7258, 0.2565]], "relaxed_in": "r²SCAN", "starting_structure": "a calculated one from the Materials Project"}, "ground_state": {"method": "r²SCAN", "program": "dft", "energy_above_hull_meV_per_atom": 18, "magnetic_order": "ferromagnetic", "kind_of_order_is_decided_in_this_method": false}, "notes_on_the_results": {"notes": ["In 10²¹ V/m², Vzz comes out as +6.15 (asymmetry 0.51) at Eu. That isn't given as a value, since the f shell isn't half full, and this calculation can't be relied on for which of its orbitals are filled.", "The remaining notes are on the crystal's structure and ground state.", "Its Eu has a moment of about 6 μB, which marks it as trivalent, or nearly so. The real trivalent ion has no moment in its ground state, since its orbital moment, which is left out here, cancels its spin. r²SCAN also puts its one empty majority-spin 4f level at or just above the Fermi level, which closes any real gap or makes it far too narrow.", "The magnetic order is undecided, since the lowest states are too close to rank with confidence."]}, "run_times": {"this_property": ["r²SCAN single point with electric field gradients (18 atoms, 144 k-points, spin-polarised): 2.0 min on 16 vCPUs (AMD EPYC)."]}}